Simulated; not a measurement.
{"material": "In₀.₃₁₂₅Al₀.₆₈₇₅P/Zn₀.₂₅Mg₀.₇₅S₀.₈₇₅Te₀.₁₂₅ on Ge(110)", "family": "junctions between semiconductors of different families", "design": {"substrate": "Ge", "face": "110", "first": "In0.3125Al0.6875P", "second": "Zn0.25Mg0.75S0.875Te0.125"}, "junction": "In₀.₃₁₂₅Al₀.₆₈₇₅P/Zn₀.₂₅Mg₀.₇₅S₀.₈₇₅Te₀.₁₂₅ on Ge(110)", "substrate": "Ge", "face": "110", "method": "VASP. Each layer is strained to the substrate's lattice and relaxed in r²SCAN+rVV10. Its band edges are HSE06's, plus the shift that spin–orbit coupling gives the valence edge in r²SCAN. A superlattice of the two, relaxed in r²SCAN, lines them up. An alloy's conduction edge is the centre of its lowest unfolded valley. Its valence edge comes from the centre of its cell's three top levels, split again by the standard three-band formula, with its parents' calculated splitting under this strain and the cell's own strength of spin–orbit coupling.", "check_against_measurements": {"summary": "Against 14 measured junctions between families, the barrier for holes missed by 0.38 eV on average and by up to 0.75. Ten have germanium or its tin alloy as one side, six of them from one laboratory, and all ten steps came out too large in size. Only two join a III–V to a II–VI, and both came out about 0.2 eV too small. The other two, with silicon and copper chloride, came out 0.6 eV too small, and silicon-rich layers were left out of these rules after that was seen. Ten were measured on (001), where the offset depends on the interface's make-up, and all were calculated on (110). Barriers for electrons missed by 0.34 on average, their changes were no better than predicting none, and the gaps weren't scored.", "properties": {"barrier for holes": {"bar": "missed, with values 0.38 eV off on average against a bar of 0.34, though its error in a change is 0.17 where predicting no change has 0.49", "least_change_taken_as_resolved": "0.65 eV"}}, "failed": {"barrier for electrons": "an error in a change of 0.34 eV, against a bar of 0.17 and 0.33 for predicting no change"}}, "limits": "The atoms are at rest and the interfaces abrupt. Each layer is taken as coherent and uniform, whether or not it could be grown so. This method's gaps are mostly too small, by up to about 0.3 eV in cubic III–V compounds, 0.5 in cubic II–VI ones and 0.9 in ZnO, so it can close a narrow gap that is really open. Real interfaces between families mix and dope each other, which is left out. Against the centre of the top levels in cells of 256 atoms, in r²SCAN without spin–orbit coupling, an alloy's valence edge was mostly within 0.04 eV, but up to 0.12 too low in alloys of very unlike anions, whose highest, partly localised level lay up to 0.18 above it. The small cell also mixes the valleys, so the conduction edge can lie 0.3 eV above the cell's lowest level, and is then uncertain by about 0.1.", "definition": "A barrier is the step in energy that a carrier meets in passing from the first layer into the second, as the mean of the superlattice's two interfaces. For electrons it is the second layer's conduction edge less the first's, and for holes the first layer's valence edge less the second's.", "barriers_eV": {"HSE06": {"electrons": 0.224, "holes": 0.927}, "HSE06 with spin–orbit coupling": {"electrons": 0.224, "holes": 0.79}}, "alignment_as_calculated": "of type I, with both carriers in the first layer, though its smaller barrier is near enough to zero for the method's error to change the type", "first_layer": {"material": "In0.3125Al0.6875P", "cell": "one special quasirandom structure of 32 atoms", "unstrained_a_by_Vegards_law_A": 5.595, "mean_strain_in_plane_percent": 0.98, "strain_along_growth_axis_percent": -0.75, "mean_tensile_stress_in_plane_GPa": 1.8, "mean_bond_lengths_A": {"Al–P": 2.39, "In–P": 2.532}, "band_gap_eV": {"HSE06": 2.181, "HSE06 with spin–orbit coupling": 2.173}, "HSE06_valleys_above_conduction_edge_eV": {"X": [0.03, 0.03, 0.0], "Δ": [0.15, 0.15, 0.12], "L": [0.69, 0.66, 0.82, 0.8], "Γ": [0.73]}, "splitting_of_top_two_valence_bands_from_its_parents_under_this_strain_eV": 0.093, "small_cells_own_highest_level_above_the_valence_edge_eV": 0.037, "structure_before_relaxing": {"cell_A": [[7.99, 0.0, 0.0], [0.0, 11.3, 0.0], [0.0, 0.0, 7.866]], "symbols": ["In", "P", "Al", "P", "In", "P", "In", "P", "Al", "P", "In", "P", "Al", "P", "Al", "P", "In", "P", "Al", "P", "Al", "P", "Al", "P", "Al", "P", "Al", "P", "Al", "P", "Al", "P"], "positions_A": [[0.0, 0.0, 0.983], [0.0, 1.412, 2.95], [1.998, 2.825, 2.95], [1.998, 4.238, 0.983], [0.0, 0.0, 4.916], [0.0, 1.412, 6.883], [1.998, 2.825, 6.883], [1.998, 4.238, 4.916], [0.0, 5.65, 0.983], [0.0, 7.062, 2.95], [1.998, 8.475, 2.95], [1.998, 9.888, 0.983], [0.0, 5.65, 4.916], [0.0, 7.062, 6.883], [1.998, 8.475, 6.883], [1.998, 9.888, 4.916], [3.995, 0.0, 0.983], [3.995, 1.412, 2.95], [5.993, 2.825, 2.95], [5.993, 4.238, 0.983], [3.995, 0.0, 4.916], [3.995, 1.412, 6.883], [5.993, 2.825, 6.883], [5.993, 4.238, 4.916], [3.995, 5.65, 0.983], [3.995, 7.062, 2.95], [5.993, 8.475, 2.95], [5.993, 9.888, 0.983], [3.995, 5.65, 4.916], [3.995, 7.062, 6.883], [5.993, 8.475, 6.883], [5.993, 9.888, 4.916]]}, "structure_after_relaxing": {"cell_A": [[7.99, 0.0, 0.0], [0.0, 11.3, 0.0], [0.0, 0.0, 7.853]], "symbols": ["In", "P", "Al", "P", "In", "P", "In", "P", "Al", "P", "In", "P", "Al", "P", "Al", "P", "In", "P", "Al", "P", "Al", "P", "Al", "P", "Al", "P", "Al", "P", "Al", "P", "Al", "P"], "positions_A": [[-0.036, -0.01, 0.992], [0.004, 1.603, 2.947], [2.014, 2.904, 2.96], [2.006, 4.359, 1.076], [-0.032, -0.013, 4.9], [-0.107, 1.532, 6.873], [2.02, 2.893, 6.858], [2.0, 4.38, 4.813], [-0.032, 5.645, 0.978], [-0.11, 6.978, 2.956], [2.012, 8.385, 2.966], [1.995, 9.802, 0.886], [-0.03, 5.644, 4.911], [0.0, 7.043, 6.857], [2.013, 8.401, 6.85], [2.098, 9.895, 5.003], [4.029, -0.009, 0.99], [3.996, 1.512, 3.042], [5.978, 2.893, 2.961], [5.978, 4.25, 0.97], [4.027, -0.003, 4.904], [4.109, 1.44, 6.775], [5.976, 2.891, 6.858], [5.991, 4.27, 4.921], [4.022, 5.641, 0.978], [4.107, 6.955, 2.946], [5.977, 8.39, 2.962], [5.992, 9.691, 0.992], [4.025, 5.643, 4.911], [3.994, 7.021, 6.869], [5.977, 8.389, 6.853], [5.892, 9.784, 4.896]]}}, "second_layer": {"material": "Zn0.25Mg0.75S0.875Te0.125", "cell": "one special quasirandom structure of 32 atoms", "unstrained_a_by_Vegards_law_A": 5.676, "mean_strain_in_plane_percent": -0.46, "strain_along_growth_axis_percent": 0.59, "mean_tensile_stress_in_plane_GPa": -0.2, "mean_bond_lengths_A": {"Mg–S": 2.45, "Mg–Te": 2.692, "Zn–S": 2.37, "Zn–Te": 2.577}, "band_gap_eV": {"HSE06": 3.332, "HSE06 with spin–orbit coupling": 3.186}, "HSE06_valleys_above_conduction_edge_eV": {"Γ": [0.0], "X": [0.6, 0.59, 0.54], "Δ": [0.78, 0.78, 0.73], "L": [1.57, 1.55, 1.58, 1.56]}, "splitting_of_top_two_valence_bands_from_its_parents_under_this_strain_eV": 0.033, "small_cells_own_highest_level_above_the_valence_edge_eV": 0.142, "structure_before_relaxing": {"cell_A": [[7.99, 0.0, 0.0], [0.0, 11.3, 0.0], [0.0, 0.0, 8.049]], "symbols": ["Zn", "S", "Mg", "S", "Mg", "S", "Mg", "S", "Zn", "Te", "Mg", "S", "Mg", "S", "Mg", "S", "Mg", "S", "Mg", "S", "Mg", "S", "Zn", "Te", "Zn", "S", "Mg", "S", "Mg", "S", "Mg", "S"], "positions_A": [[0.0, 0.0, 1.006], [0.0, 1.412, 3.018], [1.998, 2.825, 3.018], [1.998, 4.238, 1.006], [0.0, 0.0, 5.031], [0.0, 1.412, 7.043], [1.998, 2.825, 7.043], [1.998, 4.238, 5.031], [0.0, 5.65, 1.006], [0.0, 7.062, 3.018], [1.998, 8.475, 3.018], [1.998, 9.888, 1.006], [0.0, 5.65, 5.031], [0.0, 7.062, 7.043], [1.998, 8.475, 7.043], [1.998, 9.888, 5.031], [3.995, 0.0, 1.006], [3.995, 1.412, 3.018], [5.993, 2.825, 3.018], [5.993, 4.238, 1.006], [3.995, 0.0, 5.031], [3.995, 1.412, 7.043], [5.993, 2.825, 7.043], [5.993, 4.238, 5.031], [3.995, 5.65, 1.006], [3.995, 7.062, 3.018], [5.993, 8.475, 3.018], [5.993, 9.888, 1.006], [3.995, 5.65, 5.031], [3.995, 7.062, 7.043], [5.993, 8.475, 7.043], [5.993, 9.888, 5.031]]}, "structure_after_relaxing": {"cell_A": [[7.99, 0.0, 0.0], [0.0, 11.3, 0.0], [0.0, 0.0, 8.074]], "symbols": ["Zn", "S", "Mg", "S", "Mg", "S", "Mg", "S", "Zn", "Te", "Mg", "S", "Mg", "S", "Mg", "S", "Mg", "S", "Mg", "S", "Mg", "S", "Zn", "Te", "Zn", "S", "Mg", "S", "Mg", "S", "Mg", "S"], "positions_A": [[0.017, -0.01, 1.007], [0.037, 1.317, 2.948], [1.984, 2.842, 2.991], [2.024, 4.281, 0.978], [-0.026, 0.022, 5.074], [-0.039, 1.378, 7.174], [1.998, 2.8, 7.102], [2.059, 4.143, 5.07], [0.002, 5.517, 0.889], [0.002, 7.025, 2.986], [2.131, 8.666, 2.995], [1.968, 9.989, 0.965], [0.174, 5.614, 5.271], [0.028, 7.059, 7.183], [1.998, 8.507, 7.105], [2.022, 9.938, 5.095], [3.994, 0.024, 0.983], [3.954, 1.371, 2.996], [6.001, 2.672, 2.776], [5.963, 4.259, 0.915], [4.014, 0.077, 5.082], [4.018, 1.429, 7.112], [5.982, 2.694, 7.232], [5.979, 4.093, 5.078], [3.981, 5.646, 0.962], [3.968, 7.053, 2.905], [5.828, 8.627, 2.999], [6.033, 9.974, 0.972], [3.864, 5.783, 5.021], [3.972, 7.057, 7.133], [5.995, 8.454, 7.099], [5.96, 9.899, 5.091]]}}, "superlattice_before_relaxing": {"cell_A": [[7.99, 0.0, 0.0], [0.0, 11.3, 0.0], [0.0, 0.0, 31.855]], "symbols": ["In", "P", "Al", "P", "In", "P", "In", "P", "Al", "P", "In", "P", "Al", "P", "Al", "P", "In", "P", "Al", "P", "Al", "P", "Al", "P", "Al", "P", "Al", "P", "Al", "P", "Al", "P", "In", "P", "Al", "P", "In", "P", "In", "P", "Al", "P", "In", "P", "Al", "P", "Al", "P", "In", "P", "Al", "P", "Al", "P", "Al", "P", "Al", "P", "Al", "P", "Al", "P", "Al", "P", "Zn", "S", "Mg", "S", "Mg", "S", "Mg", "S", "Zn", "Te", "Mg", "S", "Mg", "S", "Mg", "S", "Mg", "S", "Mg", "S", "Mg", "S", "Zn", "Te", "Zn", "S", "Mg", "S", "Mg", "S", "Mg", "S", "Zn", "S", "Mg", "S", "Mg", "S", "Mg", "S", "Zn", "Te", "Mg", "S", "Mg", "S", "Mg", "S", "Mg", "S", "Mg", "S", "Mg", "S", "Zn", "Te", "Zn", "S", "Mg", "S", "Mg", "S", "Mg", "S"], "positions_A": [[7.954, 11.29, 0.992], [0.004, 1.603, 2.947], [2.014, 2.904, 2.96], [2.006, 4.359, 1.076], [7.959, 11.287, 4.9], [7.883, 1.532, 6.873], [2.02, 2.893, 6.858], [2.0, 4.38, 4.813], [7.958, 5.645, 0.978], [7.88, 6.978, 2.956], [2.012, 8.385, 2.966], [1.995, 9.802, 0.886], [7.96, 5.644, 4.911], [0.0, 7.043, 6.857], [2.013, 8.401, 6.85], [2.098, 9.895, 5.003], [4.029, 11.291, 0.99], [3.996, 1.512, 3.042], [5.978, 2.893, 2.961], [5.978, 4.25, 0.97], [4.027, 11.297, 4.904], [4.109, 1.44, 6.775], [5.976, 2.891, 6.858], [5.991, 4.27, 4.921], [4.022, 5.641, 0.978], [4.107, 6.955, 2.946], [5.977, 8.39, 2.962], [5.992, 9.691, 0.992], [4.025, 5.643, 4.911], [3.994, 7.021, 6.869], [5.977, 8.389, 6.853], [5.892, 9.784, 4.896], [7.954, 11.29, 8.846], [0.004, 1.603, 10.8], [2.014, 2.904, 10.813], [2.006, 4.359, 8.93], [7.959, 11.287, 12.753], [7.883, 1.532, 14.726], [2.02, 2.893, 14.712], [2.0, 4.38, 12.666], [7.958, 5.645, 8.831], [7.88, 6.978, 10.809], [2.012, 8.385, 10.819], [1.995, 9.802, 8.739], [7.96, 5.644, 12.764], [0.0, 7.043, 14.71], [2.013, 8.401, 14.704], [2.098, 9.895, 12.857], [4.029, 11.291, 8.843], [3.996, 1.512, 10.895], [5.978, 2.893, 10.814], [5.978, 4.25, 8.823], [4.027, 11.297, 12.757], [4.109, 1.44, 14.628], [5.976, 2.891, 14.711], [5.991, 4.27, 12.775], [4.022, 5.641, 8.831], [4.107, 6.955, 10.799], [5.977, 8.39, 10.815], [5.992, 9.691, 8.845], [4.025, 5.643, 12.764], [3.994, 7.021, 14.722], [5.977, 8.389, 14.706], [5.892, 9.784, 12.749], [0.017, 11.29, 16.714], [0.037, 1.317, 18.655], [1.984, 2.842, 18.697], [2.024, 4.281, 16.685], [7.964, 0.022, 20.781], [7.951, 1.378, 22.881], [1.998, 2.8, 22.809], [2.059, 4.143, 20.777], [0.002, 5.517, 16.595], [0.002, 7.025, 18.693], [2.131, 8.666, 18.702], [1.968, 9.989, 16.671], [0.174, 5.614, 20.977], [0.028, 7.059, 22.889], [1.998, 8.507, 22.812], [2.022, 9.938, 20.802], [3.994, 0.024, 16.689], [3.954, 1.371, 18.703], [6.001, 2.672, 18.483], [5.963, 4.259, 16.621], [4.014, 0.077, 20.789], [4.018, 1.429, 22.819], [5.982, 2.694, 22.939], [5.979, 4.093, 20.785], [3.981, 5.646, 16.669], [3.968, 7.053, 18.612], [5.828, 8.627, 18.706], [6.033, 9.974, 16.678], [3.864, 5.783, 20.728], [3.972, 7.057, 22.84], [5.995, 8.454, 22.805], [5.96, 9.899, 20.797], [0.017, 11.29, 24.788], [0.037, 1.317, 26.729], [1.984, 2.842, 26.772], [2.024, 4.281, 24.759], [7.964, 0.022, 28.855], [7.951, 1.378, 30.955], [1.998, 2.8, 30.883], [2.059, 4.143, 28.851], [0.002, 5.517, 24.669], [0.002, 7.025, 26.767], [2.131, 8.666, 26.776], [1.968, 9.989, 24.746], [0.174, 5.614, 29.052], [0.028, 7.059, 30.964], [1.998, 8.507, 30.886], [2.022, 9.938, 28.876], [3.994, 0.024, 24.763], [3.954, 1.371, 26.777], [6.001, 2.672, 26.557], [5.963, 4.259, 24.696], [4.014, 0.077, 28.863], [4.018, 1.429, 30.893], [5.982, 2.694, 31.013], [5.979, 4.093, 28.859], [3.981, 5.646, 24.743], [3.968, 7.053, 26.686], [5.828, 8.627, 26.78], [6.033, 9.974, 24.753], [3.864, 5.783, 28.802], [3.972, 7.057, 30.914], [5.995, 8.454, 30.879], [5.96, 9.899, 28.871]]}, "superlattice_after_relaxing": {"cell_A": [[7.99, 0.0, 0.0], [0.0, 11.3, 0.0], [0.0, 0.0, 31.855]], "symbols": ["In", "P", "Al", "P", "In", "P", "In", "P", "Al", "P", "In", "P", "Al", "P", "Al", "P", "In", "P", "Al", "P", "Al", "P", "Al", "P", "Al", "P", "Al", "P", "Al", "P", "Al", "P", "In", "P", "Al", "P", "In", "P", "In", "P", "Al", "P", "In", "P", "Al", "P", "Al", "P", "In", "P", "Al", "P", "Al", "P", "Al", "P", "Al", "P", "Al", "P", "Al", "P", "Al", "P", "Zn", "S", "Mg", "S", "Mg", "S", "Mg", "S", "Zn", "Te", "Mg", "S", "Mg", "S", "Mg", "S", "Mg", "S", "Mg", "S", "Mg", "S", "Zn", "Te", "Zn", "S", "Mg", "S", "Mg", "S", "Mg", "S", "Zn", "S", "Mg", "S", "Mg", "S", "Mg", "S", "Zn", "Te", "Mg", "S", "Mg", "S", "Mg", "S", "Mg", "S", "Mg", "S", "Mg", "S", "Zn", "Te", "Zn", "S", "Mg", "S", "Mg", "S", "Mg", "S"], "positions_A": [[7.968, 11.343, 1.067], [0.003, 1.712, 2.96], [2.017, 3.013, 2.969], [2.0, 4.338, 1.006], [7.963, 11.366, 4.911], [7.889, 1.612, 6.895], [2.026, 2.976, 6.878], [2.003, 4.474, 4.836], [7.978, 5.616, 1.092], [7.883, 7.055, 2.982], [2.016, 8.467, 2.978], [1.995, 9.903, 0.92], [7.967, 5.74, 4.944], [0.008, 7.139, 6.882], [2.02, 8.494, 6.886], [2.105, 9.973, 5.03], [4.018, 11.32, 1.153], [3.997, 1.627, 3.106], [5.979, 2.997, 3.025], [5.988, 4.274, 1.02], [4.032, 11.379, 4.945], [4.118, 1.528, 6.808], [5.984, 2.979, 6.895], [5.996, 4.372, 4.975], [4.005, 5.612, 1.003], [4.11, 7.022, 2.92], [5.979, 8.48, 2.979], [5.997, 9.798, 1.04], [4.027, 5.74, 4.92], [3.998, 7.112, 6.889], [5.982, 8.479, 6.887], [5.893, 9.86, 4.929], [7.962, 11.385, 8.89], [0.011, 1.698, 10.857], [2.023, 3.004, 10.846], [2.012, 4.446, 8.953], [7.958, 11.398, 12.835], [7.88, 1.535, 14.913], [2.029, 2.857, 14.671], [2.005, 4.467, 12.72], [7.968, 5.734, 8.841], [7.89, 7.068, 10.805], [2.021, 8.478, 10.865], [2.002, 9.892, 8.78], [7.968, 5.748, 12.756], [0.006, 7.15, 14.664], [2.008, 8.479, 14.711], [2.105, 10.006, 12.9], [4.033, 11.383, 8.875], [4.001, 1.609, 10.919], [5.985, 2.988, 10.841], [5.987, 4.341, 8.854], [4.041, 11.407, 12.787], [4.137, 1.481, 14.694], [5.986, 2.925, 14.692], [6.008, 4.358, 12.804], [4.028, 5.73, 8.853], [4.112, 7.036, 10.83], [5.985, 8.476, 10.84], [5.997, 9.783, 8.877], [4.036, 5.741, 12.811], [3.997, 7.138, 14.753], [5.988, 8.467, 14.691], [5.899, 9.885, 12.765], [-0.014, 11.277, 16.642], [0.037, 1.198, 18.663], [1.984, 2.731, 18.668], [2.03, 4.315, 16.762], [7.961, -0.065, 20.779], [7.942, 1.303, 22.85], [1.993, 2.711, 22.799], [2.05, 4.033, 20.755], [0.016, 5.61, 16.45], [0.004, 6.943, 18.685], [2.116, 8.59, 18.693], [1.938, 9.856, 16.589], [0.162, 5.497, 20.954], [0.011, 6.956, 22.863], [1.982, 8.407, 22.782], [2.014, 9.859, 20.784], [3.989, -0.072, 16.607], [3.956, 1.241, 18.651], [6.008, 2.558, 18.384], [5.962, 4.263, 16.574], [4.006, -0.007, 20.769], [4.007, 1.337, 22.802], [5.966, 2.615, 22.883], [5.96, 3.985, 20.701], [3.971, 5.727, 16.637], [3.965, 7.016, 18.661], [5.847, 8.538, 18.703], [6.032, 9.822, 16.595], [3.848, 5.68, 20.721], [3.964, 6.97, 22.814], [5.989, 8.367, 22.773], [5.956, 9.826, 20.776], [-0.004, 11.201, 24.738], [0.026, 1.227, 26.675], [1.981, 2.732, 26.727], [2.012, 4.196, 24.739], [7.967, -0.075, 28.779], [7.941, 1.4, 30.766], [2.013, 2.773, 30.881], [2.054, 4.046, 28.793], [-0.022, 5.43, 24.664], [0.009, 6.922, 26.79], [2.125, 8.579, 26.717], [1.952, 9.9, 24.698], [0.165, 5.481, 29.079], [0.019, 6.945, 31.022], [2.006, 8.418, 30.817], [2.027, 9.842, 28.813], [3.986, -0.079, 24.742], [3.953, 1.264, 26.76], [5.993, 2.58, 26.534], [5.948, 4.162, 24.663], [4.017, -0.01, 28.867], [4.052, 1.395, 30.875], [5.988, 2.751, 31.089], [5.95, 4.016, 28.825], [3.972, 5.561, 24.719], [3.969, 6.984, 26.651], [5.847, 8.536, 26.748], [6.023, 9.874, 24.72], [3.843, 5.678, 28.733], [3.967, 6.918, 30.889], [5.977, 8.372, 30.845], [5.96, 9.802, 28.838]]}, "run_times": ["r²SCAN+rVV10 relaxation of a strained layer in VASP, 2 runs (32 atoms): 1,006 to 2,199 s each on 16 vCPUs (AMD EPYC).", "r²SCAN and HSE06 levels of a strained layer in VASP, 2 runs (32 atoms): 638 to 874 s each on 16 vCPUs (AMD EPYC, Intel Xeon).", "r²SCAN levels of a strained layer, without and with spin–orbit coupling, in VASP, 2 runs (32 atoms): 448 to 507 s each on 16 vCPUs (AMD EPYC).", "r²SCAN relaxation of the superlattice in VASP (128 atoms): 3,108 s on 60 vCPUs (AMD EPYC)."]}